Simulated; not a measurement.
{"material": "amorphous La₅₇Ti₄₃ oxide", "nominal_atomic_percent": {"La": 20.99, "O": 63.17, "Ti": 15.84}, "how_its_cells_were_made": "The learned potential PET-MAD-S 1.6 cooled 6 melts of about 101 atoms (starting temperature 3600 to 4100 K) at 79 to 91 K/ps, with its pressure corrected to DFT's, to 45% of their starting temperature, and then to 300 K in a few ps. VASP, in r²SCAN+rVV10 without spin, then relaxed each glass's atoms and volume at 0 K. Springs kept the hot anions from pairing. So fast a quench leaves more disorder than a real glass has, and the composition may really crystallise or unmix.", "cell": "Number 2 of 6. One cell's values scatter about the glass's.", "atoms_in_the_cell": {"La": 20, "O": 62, "Ti": 16}, "structure": {"method": "A learned potential's quench, last relaxed in r²SCAN+rVV10 by our DFT code.", "cubic_cell_side_angstrom": 11.124, "positions_angstrom": {"La": [[5.44, 5.32, 6.28], [9.3, 1.72, 10.44], [4.2, 2.15, 10.7], [9.35, 5.06, 7.86], [5.7, 6.98, 2.52], [3.96, 3.64, 3.16], [3.53, 2.02, 6.48], [9.65, 0.29, 2.88], [3.29, 10.42, 2.63], [6.8, 10.67, 0.94], [1.79, 5.5, 6.52], [1.8, 10.53, 8.37], [0.31, 8.65, 0.42], [10.06, 5.03, 0.68], [5.97, 10.79, 8.03], [3.46, 6.09, 10.62], [7.41, 7.75, 10.03], [9.8, 1.56, 6.37], [0.38, 8.5, 4.43], [7.46, 3.41, 2.73]], "O": [[1.69, 3.37, 7.67], [5.64, 7.34, 8.34], [5.65, 9.54, 10.03], [0.15, 6.27, 8.33], [11.12, 1.94, 4.16], [5.78, 2.83, 7.05], [2.58, 1.72, 4.16], [8.11, 1.7, 4.63], [4.15, 7.34, 5.97], [7.99, 7.48, 3.97], [3.98, 9.56, 7.24], [5.6, 1.78, 3.37], [1.02, 0.18, 2.54], [5.28, 0.03, 5.64], [4.16, 8.48, 1.04], [4.57, 0.06, 0.67], [5.52, 3.74, 1.11], [5.68, 4.08, 9.59], [3.55, 4.16, 5.53], [4.8, 8.96, 3.72], [11.07, 2.28, 1.23], [10.65, 10.99, 0.35], [8.84, 8.34, 7.99], [8.27, 10.37, 9.95], [1.23, 8.4, 6.87], [8.0, 5.54, 9.73], [8.17, 3.58, 0.29], [10.65, 10.69, 5.03], [1.34, 6.25, 4.34], [5.8, 4.93, 3.95], [10.0, 7.49, 5.99], [10.68, 3.78, 9.75], [1.42, 1.49, 9.98], [1.41, 0.86, 6.56], [8.49, 2.9, 8.12], [1.21, 6.3, 0.65], [7.69, 6.01, 6.39], [3.07, 8.4, 9.55], [9.95, 9.05, 2.44], [8.23, 11.0, 7.17], [3.5, 5.86, 2.15], [1.73, 8.22, 2.44], [2.56, 1.95, 1.5], [3.84, 0.87, 8.62], [11.01, 9.16, 9.11], [3.32, 6.02, 8.18], [9.7, 3.96, 2.97], [2.25, 10.06, 4.69], [10.43, 0.52, 8.42], [5.73, 6.38, 0.09], [10.44, 6.44, 2.85], [7.75, 5.72, 1.67], [9.53, 7.33, 0.38], [7.34, 8.42, 1.38], [7.27, 10.6, 3.33], [10.63, 4.53, 5.73], [1.27, 4.24, 2.88], [6.58, 8.75, 6.04], [2.62, 3.95, 10.35], [6.52, 1.46, 9.63], [2.17, 10.34, 0.08], [8.2, 1.25, 1.36]], "Ti": [[3.99, 9.54, 10.81], [4.01, 7.75, 7.91], [1.06, 2.4, 2.7], [6.69, 2.92, 8.59], [1.24, 0.45, 4.81], [4.86, 9.09, 5.51], [1.27, 3.24, 9.4], [8.12, 7.64, 5.79], [8.82, 7.61, 2.17], [6.73, 4.78, 11.11], [10.86, 7.9, 7.72], [10.84, 4.93, 3.95], [1.79, 6.39, 2.43], [9.26, 10.19, 8.48], [6.58, 0.67, 4.41], [1.1, 0.71, 0.58]]}}, "density": {"method": "The volume that VASP's r²SCAN+rVV10 gave after the learned potential's quench.", "known_error": "It was 4% from the measured density (root mean square) in 45 oxide glasses and dense films.", "g_per_cm3": 5.47}, "thermal_conductivity": {"method": "Calculated by the harmonic theory of Allen and Feldman, in r²SCAN+rVV10 without spin, by our plane-wave PAW DFT code. That relaxed the cell's atoms again at its volume, to 0.003 eV/Å, and found its force constants by perturbation theory, at 500 eV and Γ. They were interpolated to 4×4×4 wavevectors, with the long-ranged forces of the Born charges. A mode's diffusivity sums its couplings to the others by the heat flux, and we gave that sum's delta function a Gaussian's standard deviation of 1 meV, which is four spacings of the lower half of the modes. The modes have Bose–Einstein statistics, and the structure is frozen at every temperature. Anharmonicity, the long free paths of sound waves, any electrons' heat and a film's interfaces are left out.", "known_error": "It usually reads low, and it failed its check on films. For about 55 bulk oxide glasses at room temperature, it gave a median 0.8 of the measured value, and 0.65 to 1.1 for eight in ten. About a quarter of those were measured as diffusivities, which we multiplied by our own heat capacities. For 19 oxide and nitride films the median was 0.8 too, but that range was 0.5 to 1.6, and it predicted the changes between one laboratory's films no better than assuming none. In–Zn and In–Ga–Zn oxides read 0.45 to 0.75, and no oxide of Hf or Zr could be checked. Other temperatures are nearly unchecked, and the cold values can be much lower still, as Si₃N₄'s was at 100 K.", "at_300_k_w_per_m_k": 0.749, "along_x_y_and_z_at_300_k_w_per_m_k": [0.753, 0.771, 0.722], "by_temperature_w_per_m_k": {"100 K": 0.388, "150 K": 0.526, "200 K": 0.627, "250 K": 0.698, "300 K": 0.749, "400 K": 0.812, "500 K": 0.847, "600 K": 0.867}}, "dielectric_response": {"method": "Perturbation theory in r²SCAN+rVV10 by our DFT code, on a shifted 2×2×2 mesh, with the ions' part from the harmonic modes at Γ. One soft mode can dominate that part in a cell.", "known_error": "These weren't themselves checked against measurements. In 356 oxide cells both constants were a median 2% above those of a method in VASP, whose static constant erred by about 25% against measured oxides. That one was 1.6 to 1.8 times too high for five of nine films with much La or Zr, and only 0.4 to 0.6 of the four highest measured constants, those of Nb₂O₅, SrTa₂O₆, LaLuO₃ and a bismuth borate.", "electronic_dielectric_constant": 4.54, "static_dielectric_constant": 27.9, "mean_born_charges_e": {"La": 4.3, "O": -2.51, "Ti": 4.37}}, "run_times": ["r²SCAN+rVV10 relaxation, perturbation theory with a field and Allen–Feldman sums in our DFT code (98 atoms): 609 s on 16 vCPUs (AMD EPYC)."]}